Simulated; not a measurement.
{"formula": "RbNaWS4", "space_group": "P2_1/m", "property": "spin–orbit splittings at the band edges", "method": {"name": "r²SCAN with spin–orbit coupling", "program": "dft", "known_error": "In our tests on 11 semiconductors with no atom heavier than tellurium, r²SCAN's split-off energies were typically 5% under the measured ones (in Carrier and Wei, arXiv:cond-mat/0403409), while its gaps are usually too narrow, and its spin splittings have had only one test against measurement (Sakano et al., arXiv:1205.3005)."}, "notes": ["The bands, and so the gap, were made self-consistent with spin–orbit coupling, with no atom moved.", "The crystal has an inversion, which with time reversal keeps every level twofold, so no band's spins are split.", "Coordinates of k are in the reciprocal axes of the conventional cell.", "The remaining notes are on the crystal's structure and ground state.", "The gap in r²SCAN+rVV10 is typically 20 to 30% too narrow, by our tests."], "values": {"r²SCAN_gap_without_the_coupling_eV": 2.04, "r²SCAN_gap_with_the_coupling_eV": 2.04, "valence_top_at": "near k = (0.38, 0, −0.33)", "conduction_bottom_at": "Γ", "valence_spin_splitting_meV": 0, "valence_spin_splitting_coefficient_α_eV_Å": 0, "conduction_spin_splitting_meV": 0, "conduction_spin_splitting_coefficient_α_eV_Å": 0}, "structure": {"cell": {"a": 6.552, "b": 6.9, "c": 8.977, "beta": 108.45}, "sites": [["Rb", "2e", 0.2189, 0.25, 0.4275], ["Na", "2e", 0.2714, 0.25, 0.9551], ["W", "2e", 0.7042, 0.25, 0.8165], ["S", "2e", 0.9006, 0.25, 0.0629], ["S", "2e", 0.9033, 0.25, 0.6592], ["S", "4f", 0.5089, 0.4964, 0.23]], "relaxed_in": "r²SCAN+rVV10", "starting_structure": "a calculated one from the Alexandria database"}, "ground_state": {"method": "r²SCAN+rVV10", "program": "dft", "energy_above_hull_meV_per_atom": 3, "magnetic_order": "none"}, "notes_on_the_results": {"notes": ["Without the coupling, neither edge is a threefold level that lies clear of the other bands, so no split-off energy is given."]}, "run_times": {"this_property": ["r²SCAN single point, 2 runs (14 atoms): 22 s (24 k-points) and 46 s (96 k-points) on 4 vCPUs (Intel Xeon).", "r²SCAN single point with band energies (14 atoms, 24 k-points, bands at 85 k-points): 17 s on 16 vCPUs (Intel Xeon).", "r²SCAN single point with band energies (14 atoms, 24 k-points, bands at 24 k-points): 41 s on 4 vCPUs (Intel Xeon).", "r²SCAN+SOC single point with band energies (14 atoms, 24 k-points, with a search for the band edges over many further k-points): 10 s on 16 vCPUs (Intel Xeon).", "Together these used 14 vCPU-minutes."]}}